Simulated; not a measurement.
{"formula": "C8H5BrN4", "space_group": "P2_1/c", "property": "orbital make-up of the electronic states", "method": {"name": "r²SCAN+rVV10, with Löwdin's projections of the states", "program": "our DFT code", "known_error": "In our tests on 61 crystals, our DFT code and VASP agreed within 0.05 eV on a centre and 1 point on a share nine times in ten, but another choice of orbitals often changes a share by 10 to 60% of itself, and typically moves a centre by 0.1 eV, or by 0.3 for an early metal's d and 0.7 for a metal's p."}, "notes": ["Our DFT code projects the states on free atoms' orbitals, made orthogonal by Löwdin's method, and our own script averages over energy, so counts and shares are approximate.", "A shell's centre is the mean energy of the middle 80% of its filled states, over all its element's atoms, and its marks are the means around their 10% and 90% points. Its count includes its share of the bonds, so a formally empty shell has one too.", "Energies are from the valence-band top, and states are counted down to −12 eV. A shell may have gaps between its marks, so its centre is a mean and needn't be a level. Weight in a distant band can pull a mark far out, and the centre too.", "The shares of the highest filled and the lowest empty state are means over any states that are degenerate with them. Those within 0.3 eV can differ, since a flatter band nearby can outweigh that state.", "The rest of the states lies in shells that aren't named, such as most elements' outer s, or in no orbital, as between the atoms.", "These states are calculated without spin–orbit coupling, which would split Br 4p.", "The remaining notes are on the crystal's structure and ground state.", "In a crystal of molecules, the gap in r²SCAN+rVV10 was typically 35 to 45% narrower than by G₀W₀ in our tests."], "caution": "Some of these results are doubtful; see the notes after them.", "structure": {"cell": {"a": 5.366, "b": 21.215, "c": 7.913, "beta": 119.38}, "sites": [["C", "4e", 0.0381, 0.1173, 0.2388], ["C", "4e", 0.0414, 0.6552, 0.1522], ["C", "4e", 0.2068, 0.5355, 0.2257], ["C", "4e", 0.2052, 0.6283, 0.0795], ["C", "4e", 0.2293, 0.0693, 0.8792], ["C", "4e", 0.3053, 0.0302, 0.77], ["C", "4e", 0.4816, 0.1496, 0.8464], ["C", "4e", 0.482, 0.0568, 0.7059], ["H", "4e", 0.0974, 0.0517, 0.9379], ["H", "4e", 0.167, 0.1356, 0.1783], ["H", "4e", 0.2689, 0.6543, -0.0116], ["H", "4e", 0.445, 0.5294, 0.8771], ["H", "4e", 0.4482, 0.6983, 0.6236], ["N", "4e", 0.044, 0.5574, 0.2978], ["N", "4e", 0.288, 0.5684, 0.1166], ["N", "4e", 0.3169, 0.129, 0.9178], ["N", "4e", 0.4306, 0.6165, 0.7574], ["Br", "4e", 0.0706, 0.2404, 0.395]], "relaxed_in": "r²SCAN+rVV10", "starting_structure": "a measured one from the Crystallography Open Database"}, "values": {"filled_shells": {"C 2p": {"electrons_per_atom": 2.6, "centre_eV": -5.52, "lower_mark_eV": -10.4, "upper_mark_eV": -1.5}, "H 1s": {"electrons_per_atom": 0.7, "centre_eV": -6.18, "lower_mark_eV": -10.8, "upper_mark_eV": -3.0}, "N 2p": {"electrons_per_atom": 3.6, "centre_eV": -3.75, "lower_mark_eV": -10.0, "upper_mark_eV": -0.4}, "Br 4p": {"electrons_per_atom": 5.0, "centre_eV": -2.33, "lower_mark_eV": -5.6, "upper_mark_eV": -0.6}}, "shares_within_0.3_eV_of_the_valence_band_top_percent": {"N 2p": 62, "C 2p": 18, "Br 4p": 6, "H 1s": 4, "the rest": 10}, "shares_within_0.3_eV_of_the_conduction_band_bottom_percent": {"C 2p": 71, "N 2p": 23, "Br 4p": 2, "the rest": 4}, "shares_of_the_highest_filled_state_percent": {"N 2p": 66, "C 2p": 16, "Br 4p": 4, "H 1s": 4, "the rest": 11}, "shares_of_the_lowest_empty_state_percent": {"C 2p": 72, "N 2p": 22, "Br 4p": 3, "the rest": 3}}, "ground_state": {"method": "r²SCAN+rVV10", "program": "our DFT code", "energy_above_hull_meV_per_atom": 327, "magnetic_order": "none"}, "notes_on_the_results": {"notes": ["What a shell has below the lowest energy that is counted, as in the 2s bands of N, O and F, is left out, so its count can be short. That limit may run through a band here, so the marks and centres of C 2p and H 1s may depend on it.", "The remaining notes are on the crystal's structure and ground state.", "Its volume ends 5% smaller than in the measured structure from which it began. The calculation leaves out thermal and zero-point expansion."]}, "run_times": {"this_property": ["Our DFT code, r²SCAN+rVV10 single point with density of states (72 atoms, 60 k-points, 264-point k-mesh for the density of states): 4.4 min on 16 vCPUs (Intel Xeon)."]}}